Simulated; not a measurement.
{"formula": "CaZnOSe", "space_group": "Cmc2_1", "property": "effective masses", "method": {"name": "r²SCAN without spin–orbit coupling or phonons, as the bare bands' conductivity masses, averaged over each edge's carriers at 300 K", "program": "The DFT code and BoltzTraP2 26.3.1", "known_error": "In our tests against HSE06 with spin–orbit coupling, r²SCAN's mean masses were 8% off for the electrons of 12 semiconductors and 13% off for the holes of nine, which were mostly too light."}, "notes": ["A carrier's mass is the harmonic mean over directions.", "The distance to the next band is the least at one k-point, among the states within 0.1 eV of the edge.", "The remaining notes are on the crystal's structure and ground state.", "The gap in r²SCAN is typically 20 to 30% too narrow, by our tests."], "values": {"electron_mass_mₑ": 0.26, "electron_masses_by_direction_mₑ": {"along a": 0.23, "along b": 0.25, "along c": 0.32}, "electron_density_of_states_mass_mₑ": 0.26, "effective_density_of_conduction_states_at_300_K_per_cm3": 3.3e+18, "conduction_bottom_at": "Γ", "distance_to_the_next_conduction_band_eV": 1.34, "hole_mass_mₑ": 0.51, "hole_masses_by_direction_mₑ": {"along a": 0.21, "along b": 1.7, "along c": 2.2}, "hole_density_of_states_mass_mₑ": 0.87, "effective_density_of_valence_states_at_300_K_per_cm3": 2e+19, "valence_top_at": "Γ", "distance_to_the_next_valence_band_eV": 0.31}, "structure": {"cell": {"a": 3.873, "b": 13.333, "c": 5.888}, "sites": [["Ca", "4a", 0, 0.1541, 0], ["Zn", "4a", 0, 0.442, 0.1115], ["O", "4a", 0, 0.4338, 0.4462], ["Se", "4a", 0, 0.1639, 0.4966]], "relaxed_in": "r²SCAN", "starting_structure": "a calculated one from the Open Quantum Materials Database"}, "ground_state": {"method": "r²SCAN", "program": "dft", "energy_above_hull_meV_per_atom": 36, "magnetic_order": "none"}, "run_times": {"this_property": ["r²SCAN single point with band energies, 3 runs (8 atoms, 60 k-points): from 19 s (bands at 83 k-points) to 21 s (bands at 108 k-points) on 4 vCPUs (AMD EPYC), summing to 59 s.", "r²SCAN single point with band energies, 3 runs (8 atoms, 60 k-points): from 9 s (bands at 247 k-points) to 14 s (bands at 320 k-points) on 16 vCPUs (AMD EPYC), summing to 35 s.", "BoltzTraP2, band interpolation and Boltzmann transport (8 atoms, 4 bands, 578 irreducible k-points): 22 s on 4 vCPUs (AMD EPYC).", "Together these used 15 vCPU-minutes."]}}